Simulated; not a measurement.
{"formula": "BaSr3F8", "space_group": "Pm-3m", "property": "spin–orbit splittings at the band edges", "method": {"name": "r²SCAN with spin–orbit coupling", "program": "dft", "known_error": "In our tests on 11 semiconductors with no atom heavier than tellurium, r²SCAN's split-off energies were typically 5% under the measured ones (in Carrier and Wei, arXiv:cond-mat/0403409), while its gaps are usually too narrow, and its spin splittings have had only one test against measurement (Sakano et al., arXiv:1205.3005)."}, "notes": ["The bands, and so the gap, were made self-consistent with spin–orbit coupling, with no atom moved.", "The crystal has an inversion, which with time reversal keeps every level twofold, so no band's spins are split.", "The remaining notes are on the crystal's structure and ground state.", "The gap of a halide in r²SCAN is typically 25 to 35% too narrow, by our tests."], "values": {"r²SCAN_gap_without_the_coupling_eV": 7.24, "r²SCAN_gap_with_the_coupling_eV": 7.22, "valence_top_at": "M", "conduction_bottom_at": "Γ", "valence_spin_splitting_meV": 0, "valence_spin_splitting_coefficient_α_eV_Å": 0, "conduction_spin_splitting_meV": 0, "conduction_spin_splitting_coefficient_α_eV_Å": 0}, "structure": {"cell": {"a": 5.894}, "sites": [["Ba", "1a", 0, 0, 0], ["Sr", "3c", 0, 0.5, 0.5], ["F", "8g", 0.2574, 0.2574, 0.2574]], "relaxed_in": "r²SCAN", "starting_structure": "a calculated one from the Alexandria database"}, "ground_state": {"method": "r²SCAN", "program": "dft", "energy_above_hull_meV_per_atom": 14, "magnetic_order": "none"}, "notes_on_the_results": {"notes": ["Without the coupling, neither edge is a threefold level that lies clear of the other bands, so no split-off energy is given."]}, "run_times": {"this_property": ["r²SCAN+SOC single point with band energies (12 atoms, 54 k-points, with a search for the band edges over many further k-points): 10 s on 16 vCPUs (AMD EPYC)."]}}